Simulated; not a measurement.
{"formula": "Ni3Mo2O8(SeO3)", "space_group": "P-1", "property": "surface energy and band edges", "of": {"face": "(0 1 0)", "termination": "Ni3O8, with 2 Mo at 0.27 Å beneath it as cut"}, "method": {"name": "r²SCAN+U (U = 2.4 eV on Ni and 2.7 eV on Mo) on a slab, with HSE06 for the band edges that are marked so", "program": "dft", "known_error": "Magnets with a gap are untested, and on ten faces of other crystals ionisation energies were on average 0.8 eV too low in r²SCAN and 0.4 eV off in HSE06, and up to 1.7 and 1.1 too low. No slab in those tests had a U."}, "notes": ["The slab was started in the crystal's magnetic order, and no other was tried at the face.", "The moments are sizes, for each element's outermost atoms, however deep those lie. Each is within a sphere whose radius is about 0.4 of its atom's shortest bond, so a change in that bond at the face changes the value by that alone.", "The cut breaks 9.3 Ni–O (2.08 to 2.15 Å) and 6.2 Mo–O (2.31 to 2.32 Å) bonds per nm², for the two new faces together.", "With a U, the d or f electrons at a face may have several states, and no other was sought.", "The slab is bare and stoichiometric. A learned potential (PET-OMat) chose its cut and starting positions, from which r²SCAN+U relaxed it, with its middle held. A reconstruction may have been missed.", "The remaining notes are on the crystal's structure and ground state.", "In our tests on oxides of divalent Mn or Ni, the gap in r²SCAN with a U was mostly too narrow, by up to 1.8 eV.", "r²SCAN+U can choose the wrong magnetic order, or give one to a crystal that really has none."], "caution": "The crystal's structure or ground state is in some doubt; see the notes after the results.", "structure": {"cell": {"a": 6.47, "b": 6.474, "c": 9.998, "alpha": 74.05, "beta": 86.36, "gamma": 84.83}, "sites": [["Ni", "2i", 0.037, 0.3052, 0.1268], ["Ni", "2i", 0.2281, 0.6858, 0.6135], ["Ni", "2i", 0.3317, 0.322, 0.8699], ["Mo", "2i", 0.1126, 0.711, 0.2331], ["Mo", "2i", 0.2146, 0.2842, 0.4993], ["Se", "2i", 0.4679, 0.8559, 0.8196], ["O", "2i", 0.0108, 0.3621, 0.9124], ["O", "2i", 0.066, 0.9871, 0.1908], ["O", "2i", 0.086, 0.3432, 0.3248], ["O", "2i", 0.1248, 0.6506, 0.4343], ["O", "2i", 0.203, 0.0079, 0.557], ["O", "2i", 0.2177, 0.3515, 0.6736], ["O", "2i", 0.2837, 0.6668, 0.816], ["O", "2i", 0.3317, 0.9944, 0.9163], ["O", "2i", 0.3543, 0.3084, 0.0713], ["O", "2i", 0.3736, 0.6702, 0.1951], ["O", "2i", 0.4706, 0.3191, 0.4436]], "relaxed_in": "r²SCAN+U (U = 2.4 eV on Ni and 2.7 eV on Mo)", "starting_structure": "a measured one from the Crystallography Open Database", "slab": {"atoms": 102, "thickness_A": 18.6, "surface_cell": {"a": 6.47, "b": 10.0, "gamma": 93.6}}}, "values": {"surface_energy_J_per_m2": 0.55, "ionisation_energy_eV": 6.52, "electron_affinity_eV": 3.86, "ionisation_energy_hse06_eV": 7.13, "electron_affinity_hse06_eV": 3.61, "gap_at_face_eV": 2.65, "tensile_surface_stress_averaged_over_directions_N_per_m": 2.8, "outer_atoms_move_out_from_slab_middle_A": {"Ni": -0.03, "O": {"least": -0.05, "greatest": 0.26}}, "moment_within_spheres_of_topmost_atoms_μB": {"Ni": 1.69}, "their_moment_within_spheres_in_the_crystal_μB": {"Ni": 1.69}}, "ground_state": {"method": "r²SCAN+U", "program": "dft", "energy_above_hull_meV_per_atom": 0, "magnetic_order": "ferromagnetic", "kind_of_order_is_decided_in_this_method": false}, "notes_on_the_results": {"notes": ["Another cut of this face gives 0.61 J/m².", "The remaining notes are on the crystal's structure and ground state.", "The magnetic order is undecided, since the lowest states are too close to rank with confidence.", "The gap depends on the order: in r²SCAN+U and on the same k-points, another state, with opposed spins and no net moment, has a gap that is 0.14 eV wider."]}, "run_times": {"this_property": ["The learned potential PET-OMat, first guess at the structure, which DFT may not use (34 atoms): 11 s on 4 vCPUs (AMD EPYC).", "The learned potential PET-OMat, screening and relaxations of candidate slabs, 4 runs: from 2.2 min (at most 96 atoms, 1 face) to 6.3 min (at most 200 atoms, 6 faces) on 16 vCPUs, summing to 16 min.", "r²SCAN+U relaxation in a fixed cell, 8 runs (spin-polarised, cell with vacuum): from 49 s (68 atoms, 6 k-points, 5 steps) to 2.0 min (102 atoms, 6 k-points, 5 steps) on 16 vCPUs (AMD EPYC), summing to 12 min.", "r²SCAN+U single point, 15 runs (spin-polarised): from 19 s (68 atoms, 4 k-points, cell with vacuum) to 3.0 min (102 atoms, 16 k-points, cell with vacuum) on 16 vCPUs (AMD EPYC), summing to 18 min.", "r²SCAN+U single point with band energies, 5 runs (spin-polarised): from 17 s (34 atoms, 24 k-points, bands at 1 k-point) to 7.7 min (102 atoms, 12 k-points, bands at 17 k-points, cell with vacuum) on 16 vCPUs (AMD EPYC), summing to 20 min.", "HSE06 single point with band energies (34 atoms, 24 k-points, bands at 4 k-points, spin-polarised): 79 s on 32 vCPUs (AMD EPYC).", "HSE06 single point, 4 runs (68 atoms, 4 k-points, spin-polarised, cell with vacuum): 2.5 to 5.7 min each on 16 vCPUs, summing to 15 min.", "Together these used 22 vCPU-hours.", "These runs were for 4 cuts of its faces together."]}}